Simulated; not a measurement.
{"formula": "Bi2O2(TeO3)", "space_group": "Aem2", "property": "point defect", "of": {"defect": "Te on Bi's site", "site": ["Bi", "4c", 0.1208, 0.25, 0]}, "method": {"name": "HSE06 supercell at one k-point, with the atoms held where r²SCAN+rVV10 left them after a search in PBEsol, and corrected for its size", "program": "VASP 6.6.1, with our DFT code for the band gap and the permittivities, and pydefect 0.10.1 for the correction", "known_error": "This sort of defect wasn't checked systematically, but donors' levels deeper than 0.1 eV were 0.3 eV from measured ones on average, and anion vacancies' 0.5 eV."}, "notes": ["A shallow level's depth isn't the hybrid's own, since the model takes its mass and permittivity from the study in r²SCAN. In such a compound of Bi, HSE06's gap may be too wide as well as too narrow, and the levels' depths err with it.", "The remaining notes are on the crystal's structure and ground state.", "Without spin–orbit coupling, a wide gap in r²SCAN+rVV10 of an oxide of Bi is typically within about 10% of the measured edge of absorption."], "caution": "Some of these results are doubtful; see the notes after them.", "structure": {"cell": {"a": 11.542, "b": 16.442, "c": 5.497}, "sites": [["Bi", "4c", 0.1208, 0.25, 0], ["Bi", "4c", 0.3763, 0.25, 0.4822], ["Bi", "8d", 0.1088, 0.085, 0.4682], ["Te", "8d", 0.3685, 0.0797, 0.9602], ["O", "4a", 0, 0, 0.2671], ["O", "4c", 0.2095, 0.25, 0.3492], ["O", "8d", 0.0186, 0.1606, 0.1884], ["O", "8d", 0.2349, 0.0454, 0.1216], ["O", "8d", 0.2965, 0.1593, 0.7682], ["O", "8d", 0.4336, 0.1449, 0.2061]], "relaxed_in": "r²SCAN+rVV10", "starting_structure": "a measured one from the Crystallography Open Database"}, "values": {"host_band_gap_eV": 3.14, "stable_charges": [1, 0], "further_charges_may_be_stable": true, "transition_levels": [{"charges": "+1/0", "above_valence_band_eV": 3.13, "below_conduction_band_eV": 0.01, "kind": "shallow donor"}]}, "ground_state": {"method": "r²SCAN+rVV10", "program": "our DFT code", "energy_above_hull_meV_per_atom": 0, "magnetic_order": "none"}, "notes_on_the_results": {"notes": ["Charges from +1 to −1 were calculated, in a supercell of 96 atoms whose images lie 11.5 Å apart. There, at one mean-value k-point, away from Γ, VASP relaxed eleven defect structures with PBEsol, and then, with r²SCAN+rVV10, the best at each charge that the defect held. A relaxation stops, often at its first step in the second functional, once it is predicted to gain under 4 meV more in the first or 8 meV in the second, and that gain is counted. One that runs out of steps may have up to 50 meV left. The size correction (after Kumagai and Oba) uses a static permittivity of 17 to 51 by axis. Of three sites it is on the one that is lowest at a charge of +1, by 0.02 and 0.34 eV in PBEsol. Its other charges were started only there, and on another site its levels may differ.", "VASP then ran HSE06 on three of the defect's structures and on the perfect cell, with the atoms held. Those are the states that were stable in r²SCAN or might become so, and the hybrid hasn't tested any other charge. The valence-band top is the perfect cell's highest level, moved by r²SCAN's step from its k-point to the true top, and the gap of 3.1 eV is HSE06's by our DFT code. These values leave out spin–orbit coupling, which narrows the ground state's gap by 0.07 eV.", "As the Fermi level rises through the gap, the defect's charge seems to go from +1 to 0. (+1/0) is shallow: no deeper state of its electron was found, and a hydrogen-like model with a calculated band mass of 0.77 free-electron masses binds it by roughly 0.013 eV. No negative state was found to be stable in the gap (though the crossing (+1/−1) lies only 0.03 eV inside the conduction band).", "Counting from the valence-band top, the study from r²SCAN+rVV10's energies, in the same gap, has (+1/−1) at 3.04 eV.", "At a charge of +1, it has 3 O at 1.91 Å, where Bi had 3 O at 2.15 to 2.18 Å.", "Places off the site weren't searched at a charge of +1, and so small an ion may lie lower at one. Only the nearest neighbours are listed, so longer bonds may be left out.", "The study in r²SCAN has these doubts, which the hybrid hasn't tested. A separate search, for the crystal's doping limits, found this defect lower, with a formation energy at the valence-band top of −2.67 eV at a charge of +3, though perhaps on another site. So a stable charge or a level may be missing or wrong here."]}, "run_times": {"this_property": ["Our DFT code, r²SCAN single point (32 atoms, 24 k-points): 40 s on 4 vCPUs (Intel Xeon 6975P-C).", "Our DFT code, r²SCAN single point (32 atoms, 96 k-points): 19 s on 16 vCPUs (AMD EPYC).", "Our DFT code, r²SCAN single point with band energies, 3 runs (32 atoms): from 35 s (48 k-points, bands at 4 k-points) to 1.9 min (24 k-points, bands at 28 k-points) on 4 vCPUs, summing to 3.4 min.", "Our DFT code, HSE06 single point with band energies (32 atoms, 24 k-points, bands at 1 k-point): 2.4 min on 32 vCPUs (AMD EPYC).", "Our DFT code, r²SCAN DFPT Γ-point phonons, permittivity and Born charges with their ground state (32 atoms, 45 k-points, further k-points of its own for the field's response): 11 s on one H100 GPU.", "Our DFT code, r²SCAN DFPT Γ-point phonons with their ground state (32 atoms, 120 k-points): 6.2 min on 16 vCPUs (AMD EPYC).", "pydefect, finite-size charge corrections, 12 runs: 2 to 4 s each on 4 vCPUs (AMD EPYC), summing to 33 s.", "Its runs, timed or not, include those on the perfect crystal, and the semilocal search for the defect's structures."]}}